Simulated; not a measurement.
{"formula": "LuFeO3", "space_group": "P6_3cm", "property": "magnetic ground state among collinear orders", "method": {"name": "r²SCAN+U (U = 2.5 eV on Fe)", "program": "dft", "known_error": "On oxides and halides with a U in our tests, it told rightly whether a magnet has a net moment or is an antiferromagnet in 158 of 184, missed measured ordered moments by 0.3 μB on average, and gave an order to 10 of 11 that really have none. Its competing phases and elements may have used any of our builds. Put on one zero, their energies agreed within 0.13 meV per atom in nine of ten, but about one magnetic run in fifty ended in another state."}, "notes": ["The moments are spins alone, and a site's is that within a sphere whose radius is about 0.4 of its atom's shortest bond.", "A label such as O1 counts that element's sites, in the structure's order.", "In our tests on oxides, the gap in r²SCAN with a U missed measured ones by 0.5 eV on average, and was about as often too wide as too narrow."], "caution": "Some of these results are doubtful; see the notes after them.", "values": {"magnetic_order": "antiferromagnetic", "kind_of_order_is_decided_in_this_method": true, "net_moment_μB_per_formula_unit": 0.0, "site_moments_μB": {"Fe": [3.86, -3.86], "O1": [0.08, -0.08], "O2": [0.08, -0.08], "O3": [0.11, -0.11], "O4": [0.12, -0.12]}, "list_of_orders": [{"order": "spins opposed in 2/3 of the Fe–Fe pairs at 3.46 Å, none at 5.99 Å and 5/9 at 6.18 Å", "energy_meV_per_magnetic_atom": -136}, {"order": "the ground state's order (spins opposed in 2/3 of the Fe–Fe pairs at 3.46 Å, 2/3 at 5.99 Å and 1/3 at 6.18 Å)", "energy_meV_per_magnetic_atom": -135}, {"order": "spins opposed in 2/3 of the Fe–Fe pairs at 3.46 Å, none at 5.99 Å and 4/9 at 6.18 Å", "energy_meV_per_magnetic_atom": -135}, {"order": "spins opposed in 2/3 of the Fe–Fe pairs at 3.46 Å, 2/3 at 5.99 Å and 2/3 at 6.18 Å", "energy_meV_per_magnetic_atom": -135}, {"order": "parallel spins", "energy_meV_per_magnetic_atom": 0}]}, "measured": ["The measured magnetic order is antiferromagnetic, in a 120° pattern, at 5 K, by neutron diffraction, on a film (Disseler et al., arXiv:1411.1694, 2014).", "The measured ordered moment of its Fe atoms is 2.84 μB, at 6 K, by neutron diffraction, on a bulk sol-gel sample (Suresh et al., Physical Review B, 2018).", "A real order can be non-collinear, or repeat over a longer distance than any of the few arrangements that are calculated.", "An ordered moment that is measured by neutrons includes the orbital part, and in an antiferromagnet is lowered by zero-point fluctuations of the spins, while a calculated one is the spin within a sphere.", "Measured on LuFeO3 (orthoferrite, Pnma): saturation moment per atom 0.0108 μB (in a saturating field, weak ferromagnetic moment of canted antiferromagnet)."], "structure": {"cell": {"a": 5.966, "c": 11.722}, "sites": [["Lu", "2a", 0, 0, 0], ["Lu", "4b", "1/3", "2/3", 0.0439], ["Fe", "6c", 0.334, 0, 0.2759], ["O", "2a", 0, 0, 0.3003], ["O", "4b", "1/3", "2/3", 0.2555], ["O", "6c", 0.3044, 0, 0.1105], ["O", "6c", 0.3621, 0, 0.4397]], "relaxed_in": "r²SCAN+U (U = 2.5 eV on Fe)", "starting_structure": "a calculated one from the Materials Project"}, "ground_state": {"method": "r²SCAN+U", "program": "dft", "energy_above_hull_meV_per_atom": 0}, "notes_on_the_results": {"notes": ["By their coarse meshes of k-points, the list's energies can be several meV off.", "Spins are opposed in 2/3 of the Fe–Fe pairs at 3.44 Å. The spins form alternating (102) layers, 1.3 Å apart.", "This is the lowest state found from 15 collinear starts. The list's distances and energies, per Fe, are from rougher runs with fewer k-points, on the structure relaxed from parallel spins. With the two compared states relaxed and with the full k-points, this state lies 144 meV per Fe below parallel spins. The order that is lowest in the list has no final run to set against this one, so the pattern of the opposed spins is in doubt. In rougher runs, whose k-points may differ, another magnetic order lies only 0.1 meV per Fe above the one that is given, and has a gap in r²SCAN+U that is about 0.3 eV narrower. The list leaves out further states, from −96 up.", "By our own fit to the orders' energies, the Fe–Fe pairs at 3.46 Å favour opposed spins, yet this order has 1/3 of them parallel. So a non-collinear order, which this search leaves out, is likely to be lower.", "In its magnetic order, a distortion shifts atoms by up to 0.02 Å, which is averaged out in the structure that is given. Before that averaging, Fe has 5 O at 1.93 to 2.02 Å."]}}